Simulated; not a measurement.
{"formula": "YBrCl2", "space_group": "C2/m", "property": "orbital make-up of the electronic states", "method": {"name": "r²SCAN+rVV10, with Löwdin's projections of the states", "program": "our DFT code", "known_error": "In our tests on 61 crystals, our DFT code and VASP agreed within 0.05 eV on a centre and 1 point on a share nine times in ten, but another choice of orbitals often changes a share by 10 to 60% of itself, and typically moves a centre by 0.1 eV, or by 0.3 for an early metal's d and 0.7 for a metal's p."}, "notes": ["Our DFT code projects the states on free atoms' orbitals, made orthogonal by Löwdin's method, and our own script averages over energy, so counts and shares are approximate.", "A shell's centre is the mean energy of the middle 80% of its filled states, over all its element's atoms, and its marks are the means around their 10% and 90% points. Its count includes its share of the bonds, so a formally empty shell has one too.", "Energies are from the valence-band top, and states are counted down to −17 eV. A shell may have gaps between its marks, so its centre is a mean and needn't be a level. Weight in a distant band can pull a mark far out, and the centre too.", "The shares of the highest filled and the lowest empty state are means over any states that are degenerate with them. Those within 0.3 eV can differ, since a flatter band nearby can outweigh that state.", "The rest of the states lies in shells that aren't named, such as most elements' outer s, or in no orbital, as between the atoms. Most metals' empty p shells aren't projected on, so their neighbours' counts and shares take in part of that weight.", "The d shell of Y is wide enough to take in part of the neighbours' states, so its weight in the filled states can be too high.", "These states are calculated without spin–orbit coupling, which would split Br 4p.", "The remaining notes are on the crystal's structure and ground state.", "The gap of a halide in r²SCAN+rVV10 is typically 25 to 35% too narrow, by our tests."], "caution": "The crystal's structure or ground state is in some doubt; see the notes after the results.", "values": {"filled_shells": {"Y 4d": {"electrons_per_atom": 1.6, "centre_eV": null, "lower_mark_eV": null, "upper_mark_eV": -0.8}, "Br 4p": {"electrons_per_atom": 5.4, "centre_eV": -0.82, "lower_mark_eV": -2.0, "upper_mark_eV": -0.2}, "Cl 3p": {"electrons_per_atom": 5.4, "centre_eV": -1.6, "lower_mark_eV": -2.5, "upper_mark_eV": -0.6}}, "shares_within_0.3_eV_of_the_valence_band_top_percent": {"Br 4p": 77, "Cl 3p": 20, "Y 4d": 3, "the rest": 1}, "shares_within_0.3_eV_of_the_conduction_band_bottom_percent": {"Y 4d": 83, "Cl 3p": 7, "Br 4p": 4, "the rest": 6}, "shares_of_the_highest_filled_state_percent": {"Br 4p": 72, "Cl 3p": 25, "Y 4d": 2, "the rest": 1}, "shares_of_the_lowest_empty_state_percent": {"Y 4d": 81, "Br 4p": 6, "Cl 3p": 5, "the rest": 7}}, "structure": {"cell": {"a": 6.815, "b": 12.214, "c": 6.404, "beta": 109.46}, "sites": [["Y", "4g", 0, 0.1674, 0], ["Br", "4i", 0.233, 0, 0.2663], ["Cl", "8j", 0.2454, 0.1825, 0.7575]], "relaxed_in": "r²SCAN+rVV10", "starting_structure": "a calculated one from the Open Quantum Materials Database"}, "ground_state": {"method": "r²SCAN+rVV10", "program": "our DFT code", "energy_above_hull_meV_per_atom": 18, "magnetic_order": "none"}, "notes_on_the_results": {"notes": ["Part of Y 4d lies far down, among the s bands, which pull its lower mark down to −13.5 eV, and can pull its centre too, which comes out at −3.12 eV, so neither is given as a value.", "The remaining notes are on the crystal's structure and ground state.", "Learned potentials relaxed some other structures of this formula and put them higher, and DFT didn't calculate them, so one may still be lower."]}, "run_times": {"this_property": ["Our DFT code, r²SCAN+rVV10 single point with density of states (8 atoms, 100 k-points, 900-point k-mesh for the density of states): 25 s on 16 vCPUs (Intel Xeon)."]}}